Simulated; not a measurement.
{"formula": "KCuHfS3", "space_group": "Cmcm", "property": "spin–orbit splittings at the band edges", "method": {"name": "r²SCAN with spin–orbit coupling", "program": "dft", "known_error": "In our tests on 11 semiconductors with no atom heavier than tellurium, r²SCAN's split-off energies were typically 5% under the measured ones (in Carrier and Wei, arXiv:cond-mat/0403409), while its gaps are usually too narrow, and its spin splittings have had only one test against measurement (Sakano et al., arXiv:1205.3005)."}, "notes": ["The bands, and so the gap, were made self-consistent with spin–orbit coupling, with no atom moved.", "The crystal has an inversion, which with time reversal keeps every level twofold, so no band's spins are split.", "Coordinates of k are in the reciprocal axes of the conventional cell.", "The remaining notes are on the crystal's structure and ground state.", "r²SCAN puts Cu's and Ag's filled d levels too high, so such a compound's gap is typically 0.6 to 1.1 eV too narrow, and can close."], "structure": {"cell": {"a": 3.724, "b": 14.103, "c": 9.748}, "sites": [["K", "4c", 0, 0.2556, 0.25], ["Cu", "4c", 0, 0.5358, 0.25], ["Hf", "4a", 0, 0, 0], ["S", "4c", 0, 0.9378, 0.25], ["S", "8f", 0, 0.3794, 0.5517]], "relaxed_in": "r²SCAN", "starting_structure": "a calculated one from the Materials Project"}, "values": {"r²SCAN_gap_without_the_coupling_eV": 0.98, "r²SCAN_gap_with_the_coupling_eV": 0.98, "valence_top_at": "Γ", "conduction_bottom_at": "zone-boundary point k = (0, 1, 0)", "valence_spin_splitting_meV": 0, "valence_spin_splitting_coefficient_α_eV_Å": 0, "conduction_spin_splitting_meV": 0, "conduction_spin_splitting_coefficient_α_eV_Å": 0}, "measured": ["Measured: band gap 1.7 eV (powder, diffuse reflectance).", "Measured: optical gap 1.7 eV (roughly, at an unstated temperature, by diffuse reflectance, on a powder)."], "ground_state": {"method": "r²SCAN", "program": "dft", "energy_above_hull_meV_per_atom": 0, "magnetic_order": "none"}, "notes_on_the_results": {"notes": ["Without the coupling, neither edge is a threefold level that lies clear of the other bands, so no split-off energy is given."]}, "run_times": {"this_property": ["r²SCAN+SOC single point with band energies (12 atoms, 81 k-points, with a search for the band edges over many further k-points): 16 s on 16 vCPUs (AMD EPYC)."]}}